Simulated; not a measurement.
{"formula": "RbSrZnBr5", "space_group": "C2/c", "property": "electric field gradients and quadrupole couplings", "method": {"name": "r²SCAN+rVV10", "program": "dft", "known_error": "In our tests on 74 crystals, 83 quadrupole couplings of various elements lay typically 10% from the measured ones, and within 25% four times in five, though small ones can be far off."}, "notes": ["The gradients are for atoms at rest. Vzz is the tensor's principal value of largest size. A coupling is the size of eQVzz/h, for the isotope's tabulated quadrupole moment Q (Stone, IAEA, INDC(NDS)-0833, 2021). A site's number counts its element's sites in the structure's order.", "The remaining notes are on the crystal's structure and ground state.", "The gap of a halide in r²SCAN+rVV10 is typically 25 to 35% too narrow, by our tests."], "values": {"sites": {"Rb": {"Vzz_1e21_V_per_m2": 4.03, "asymmetry": 0.64, "isotope": "87Rb", "quadrupole_coupling_size_MHz": 13.0, "highest_NQR_line_MHz": 6.93}, "Sr": {"Vzz_1e21_V_per_m2": -6.27, "asymmetry": 0.22, "isotope": "87Sr", "quadrupole_coupling_size_MHz": 46.3, "highest_NQR_line_MHz": 7.68}, "Zn": {"Vzz_1e21_V_per_m2": -1.13, "asymmetry": 0.61, "isotope": "67Zn", "quadrupole_coupling_size_MHz": 3.33, "highest_NQR_line_MHz": 0.938}, "Br1": {"Vzz_1e21_V_per_m2": -3.96, "asymmetry": 0.64, "Vzz_axis": "at 88° to its shortest bond (to Sr)", "isotope": "79Br", "quadrupole_coupling_size_MHz": 29.5, "highest_NQR_line_MHz": 15.7}, "Br2": {"Vzz_1e21_V_per_m2": 22.7, "asymmetry": 0.2, "Vzz_axis": "towards a neighbouring Zn", "isotope": "79Br", "quadrupole_coupling_size_MHz": 170, "highest_NQR_line_MHz": 85.4}, "Br3": {"Vzz_1e21_V_per_m2": 22.1, "asymmetry": 0.14, "Vzz_axis": "towards a neighbouring Zn", "isotope": "79Br", "quadrupole_coupling_size_MHz": 165, "highest_NQR_line_MHz": 82.6}}}, "structure": {"cell": {"a": 9.535, "b": 12.847, "c": 10.301, "beta": 113.27}, "sites": [["Rb", "4e", 0, 0.3589, 0.25], ["Sr", "4a", 0, 0, 0], ["Zn", "4e", 0, 0.6848, 0.25], ["Br", "4e", 0, 0.1038, 0.25], ["Br", "8f", 0.1275, 0.2121, 0.6344], ["Br", "8f", 0.1712, 0.4235, 0.9406]], "relaxed_in": "r²SCAN+rVV10", "starting_structure": "a calculated one from the Alexandria database"}, "ground_state": {"method": "r²SCAN+rVV10", "program": "dft", "energy_above_hull_meV_per_atom": 53, "magnetic_order": "none"}, "notes_on_the_results": {"notes": ["By Löwdin's projections, Br1's p orbital along the axis of Vzz holds 1.87 electrons, and the two across it 1.83 each on average; Br2's p orbital along the axis of Vzz holds 1.77 electrons, and the two across it 1.92 each on average; Br3's p orbital along the axis of Vzz holds 1.77 electrons, and the two across it 1.92 each on average. These counts move charge from anions to cations, so they compare only between sites with like neighbours, and to about 0.03 electron. In our tests an imbalance of under 0.2 electron followed the gradient poorly."]}, "run_times": {"this_property": ["r²SCAN+rVV10 single point with electric field gradients (16 atoms, 84 k-points): 31 s on 16 vCPUs (Intel Xeon).", "r²SCAN+rVV10 single point (16 atoms, 84 k-points): 34 s on 16 vCPUs (Intel Xeon).", "Together these used 17 vCPU-minutes."]}}